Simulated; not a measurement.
{"material": "amorphous Al₄₂Mg₂₄Hf₂₂Y₁₂ oxide", "nominal_atomic_percent": {"Al": 16.87, "Hf": 8.84, "Mg": 9.64, "O": 59.84, "Y": 4.82}, "how_its_cells_were_made": "The learned potential PET-MAD-S 1.6 cooled 6 melts of about 102 atoms (starting temperature 3600 to 4300 K) at 78 to 95 K/ps, with its pressure corrected to DFT's, to 45% of their starting temperature, and then to 300 K in a few ps. VASP, in r²SCAN+rVV10 without spin, then relaxed each glass's atoms and volume at 0 K. Springs kept the hot anions from pairing. So fast a quench leaves more disorder than a real glass has, and the composition may really crystallise or unmix.", "cell": "Number 4 of 6. One cell's values scatter about the glass's.", "atoms_in_the_cell": {"Al": 17, "Hf": 9, "Mg": 10, "O": 61, "Y": 5}, "structure": {"method": "A learned potential's quench, last relaxed in r²SCAN+rVV10 by our DFT code.", "cubic_cell_side_angstrom": 10.568, "positions_angstrom": {"Al": [[9.61, 7.83, 3.5], [5.16, 6.19, 7.35], [1.06, 1.79, 8.68], [2.8, 10.13, 8.53], [7.35, 0.42, 7.26], [7.93, 9.12, 5.62], [6.99, 7.9, 8.36], [1.95, 8.95, 3.36], [6.75, 5.39, 1.94], [8.12, 6.07, 5.64], [5.11, 0.33, 3.19], [5.19, 4.91, 5.14], [8.82, 7.84, 0.54], [7.75, 5.57, 9.75], [1.45, 3.41, 0.82], [9.86, 1.07, 6.29], [4.33, 7.62, 9.55]], "Hf": [[10.31, 5.99, 8.19], [0.32, 0.32, 0.65], [5.68, 2.78, 0.42], [4.52, 8.78, 5.82], [9.75, 4.88, 2.85], [6.25, 10.06, 10.42], [2.44, 0.97, 5.71], [3.58, 3.02, 3.33], [3.89, 5.93, 2.16]], "Mg": [[2.19, 6.43, 4.68], [9.65, 9.13, 8.48], [8.11, 10.47, 2.51], [4.59, 1.48, 8.14], [9.08, 3.09, 10.41], [0.39, 1.77, 3.34], [3.34, 0.44, 0.8], [2.18, 7.09, 7.92], [6.03, 8.42, 2.43], [1.07, 8.92, 6.06]], "O": [[1.56, 1.83, 1.65], [4.42, 1.84, 1.84], [5.99, 8.0, 10.02], [10.09, 1.47, 9.78], [1.43, 5.26, 7.17], [7.5, 9.7, 8.67], [6.75, 0.93, 3.34], [5.36, 3.41, 4.15], [0.21, 7.82, 7.49], [4.44, 2.9, 9.54], [5.15, 9.23, 3.98], [1.33, 10.43, 7.41], [1.51, 3.26, 9.66], [7.8, 4.19, 2.57], [2.66, 4.3, 1.75], [7.82, 6.25, 0.82], [5.3, 4.52, 1.42], [9.72, 3.21, 4.0], [1.96, 0.56, 9.8], [10.2, 9.06, 10.46], [10.37, 3.97, 1.18], [6.49, 9.96, 6.11], [4.87, 4.43, 6.89], [7.14, 3.89, 10.11], [8.72, 6.4, 4.02], [2.76, 7.65, 6.16], [8.22, 1.84, 6.19], [7.65, 9.03, 1.24], [1.98, 2.71, 4.55], [5.04, 9.94, 1.56], [3.86, 10.41, 7.02], [8.41, 9.06, 3.94], [6.72, 5.93, 8.3], [0.08, 2.3, 7.25], [4.47, 0.04, 9.58], [9.06, 10.1, 6.72], [9.11, 4.61, 9.07], [5.75, 6.57, 2.75], [2.58, 7.36, 2.9], [10.02, 7.29, 1.84], [8.63, 7.3, 9.29], [3.67, 7.02, 0.54], [2.62, 9.7, 4.78], [1.07, 6.25, 9.64], [2.73, 2.14, 7.45], [5.26, 6.68, 5.62], [7.01, 1.24, 0.42], [3.87, 6.18, 8.59], [7.88, 7.6, 6.53], [9.75, 0.73, 2.17], [9.32, 5.14, 6.54], [0.43, 0.71, 5.02], [2.78, 8.51, 9.2], [1.82, 9.7, 1.74], [3.61, 5.1, 4.13], [6.47, 1.73, 8.02], [3.97, 1.2, 4.28], [0.68, 5.38, 4.04], [0.52, 8.33, 4.24], [5.27, 8.03, 7.71], [7.03, 4.69, 5.52]], "Y": [[3.06, 4.15, 8.4], [7.33, 3.69, 7.57], [0.48, 3.93, 5.71], [7.45, 2.74, 4.21], [1.52, 7.68, 0.57]]}}, "density": {"method": "The volume that VASP's r²SCAN+rVV10 gave after the learned potential's quench.", "known_error": "It was 4% from the measured density (root mean square) in 45 oxide glasses and dense films.", "g_per_cm3": 5.25}, "thermal_conductivity": {"method": "Calculated by the harmonic theory of Allen and Feldman, in r²SCAN+rVV10 without spin, by our plane-wave PAW DFT code. That relaxed the cell's atoms again at its volume, to 0.003 eV/Å, and found its force constants by perturbation theory, at 500 eV and Γ. They were interpolated to 4×4×4 wavevectors, with the long-ranged forces of the Born charges. A mode's diffusivity sums its couplings to the others by the heat flux, and we gave that sum's delta function a Gaussian's standard deviation of 1.3 meV, which is four spacings of the lower half of the modes. The modes have Bose–Einstein statistics, and the structure is frozen at every temperature. Anharmonicity, the long free paths of sound waves, any electrons' heat and a film's interfaces are left out.", "known_error": "It usually reads low, and it failed its check on films. For about 55 bulk oxide glasses at room temperature, it gave a median 0.8 of the measured value, and 0.65 to 1.1 for eight in ten. About a quarter of those were measured as diffusivities, which we multiplied by our own heat capacities. For 19 oxide and nitride films the median was 0.8 too, but that range was 0.5 to 1.6, and it predicted the changes between one laboratory's films no better than assuming none. In–Zn and In–Ga–Zn oxides read 0.45 to 0.75, and no oxide of Hf or Zr could be checked. Other temperatures are nearly unchecked, and the cold values can be much lower still, as Si₃N₄'s was at 100 K.", "at_300_k_w_per_m_k": 0.971, "along_x_y_and_z_at_300_k_w_per_m_k": [0.962, 0.943, 1.01], "by_temperature_w_per_m_k": {"100 K": 0.423, "150 K": 0.625, "200 K": 0.778, "250 K": 0.889, "300 K": 0.971, "400 K": 1.07, "500 K": 1.13, "600 K": 1.17}}, "dielectric_response": {"method": "Perturbation theory in r²SCAN+rVV10 by our DFT code, on a shifted 2×2×2 mesh, with the ions' part from the harmonic modes at Γ. One soft mode can dominate that part in a cell.", "known_error": "These weren't themselves checked against measurements. In 356 oxide cells both constants were a median 2% above those of a method in VASP, whose static constant erred by about 25% against measured oxides. That one was 1.6 to 1.8 times too high for five of nine films with much La or Zr, and only 0.4 to 0.6 of the four highest measured constants, those of Nb₂O₅, SrTa₂O₆, LaLuO₃ and a bismuth borate.", "electronic_dielectric_constant": 3.38, "static_dielectric_constant": 13.5, "mean_born_charges_e": {"Al": 2.83, "Hf": 4.57, "Mg": 2.09, "O": -2.11, "Y": 3.74}}, "run_times": ["r²SCAN+rVV10 relaxation, perturbation theory with a field and Allen–Feldman sums in our DFT code (102 atoms): 507 s on 16 vCPUs (AMD EPYC)."]}